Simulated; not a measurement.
{"formula": "Zr2Co3Ge", "space_group": "P6_3/mmc", "property": "relaxed structure and formation energy", "method": {"name": "r²SCAN", "program": "dft", "known_error": "On magnetic metals in our tests, it missed measured formation enthalpies by 0.08 eV per atom and volumes by 2% on average. Its competing phases and elements may have used any of our builds. Put on one zero, their energies agreed within 0.13 meV per atom in nine of ten, but about one magnetic run in fifty ended in another state."}, "notes": ["A learned potential took the relaxation's first steps, and DFT finished it. No distortion of lower symmetry was looked for, except any that an order of spins or orbitals brings, so the crystal may be unstable against one.", "The hull is built from a list of measured and predicted phases of these elements, in the same method. Most of those were relaxed by a learned potential and then loosely by DFT, which in a few left the potential's cell as it was.", "In our tests the cohesive energies of 22 transition metals missed by 0.4 eV per atom on average, and a compound carries its elements' errors in proportion.", "The states at the Fermi level are averaged over about 0.1 eV.", "The formation energy is relative to ω-Zr (lower in r²SCAN than its usual form), ferromagnetic fcc Co (lower in r²SCAN than its usual form) and diamond Ge.", "Our list of phases has no other structure of this formula, so none was compared.", "r²SCAN puts the magnetic metals Cr, Fe and Co too low in energy beside many of their compounds, so one that has been made can seem unstable, most of all where that element is among its competing phases. In our tests, the formation energies of CoSb, Co₂P, Zr₂Co, HfCo₂, FeGe, FeSi and Cr₃Si lay about 0.1 to 0.2 eV per atom above measured ones, but those of Pt's alloys with Cr or Fe (CrPt₃, FePt, FePt₃ and Fe₃Pt) lay about as far below."], "caution": "Some of these results are doubtful; see the notes after them.", "structure": {"cell": {"a": 5.037, "c": 7.701}, "sites": [["Zr", "4f", "1/3", "2/3", 0.0624], ["Co", "6h", 0.8288, 0.6576, 0.25], ["Ge", "2a", 0, 0, 0]], "relaxed_in": "r²SCAN", "before_relaxation": {"source": "a calculated one from the Open Quantum Materials Database", "space_group": "P6_3/mmc", "cell": {"a": 5.061, "c": 7.768}, "sites": [["Zr", "4f", "1/3", "2/3", 0.0616], ["Co", "6h", 0.8285, 0.657, 0.25], ["Ge", "2a", 0, 0, 0]]}}, "values": {"formation_energy_eV_per_atom": -0.374, "energy_above_hull_meV_per_atom": 95, "cohesive_energy_eV_per_atom": 5.28, "band_gap_eV": 0.0, "states_at_fermi_level_per_eV_per_atom": 0.75, "unenhanced_sommerfeld_coefficient_mJ_per_K2_per_mol_of_atoms": 1.78, "density_g_per_cm3": 8.48, "volume_Å3_per_atom": 14.1, "magnetic_order": "antiferromagnetic", "kind_of_order_is_decided_in_this_method": false, "net_moment_μB_per_formula_unit": 0.0, "dimensions_of_bonding": 3, "is_polar": false, "nearest_neighbours_Å": {"Co–Ge": 2.44, "Zr–Co": 2.79}, "neighbours": {"Zr": "9 Co (3 at 2.79 and 6 at 2.90 Å), 4 Zr (1 at 2.89 and 3 at 3.06 Å) and 3 Ge at 2.95 Å", "Co": "2 Ge at 2.44 Å, 4 Co (2 at 2.45 and 2 at 2.59 Å) and 6 Zr (2 at 2.79 and 4 at 2.90 Å) [icosahedron]", "Ge": "6 Co at 2.44 Å and 6 Zr at 2.95 Å [icosahedron]"}, "shortest_distances_of_other_pairs_Å": {"Ge–Ge": 3.85}, "lowest_mixture_of_other_formulas": [{"formula": "Zr6Co23", "space_group": "Fm-3m", "share_of_atoms": 0.552, "formation_energy_eV_per_atom": -0.195, "structure_is_from": "the Materials Project"}, {"formula": "Zr3Ge2", "space_group": "P4/mbm", "share_of_atoms": 0.262, "formation_energy_eV_per_atom": -0.894, "structure_is_by_analogy": true}, {"formula": "ZrCoGe", "space_group": "Pnma", "share_of_atoms": 0.186, "formation_energy_eV_per_atom": -0.682, "structure_is_from": "the Materials Project"}], "energy_above_that_mixture_meV_per_atom": 95}, "notes_on_the_results": {"notes": ["The relaxed crystal is itself among the listed phases, one built by analogy with a form of Zr₂Fe₃Ge.", "The magnetic order is undecided, since the lowest states are too close to rank with confidence. DFT often gives a metal weak moments that the real one lacks, so this one's may not be real."]}, "run_times": {"relaxation_and_ground_state": ["The learned potential PET-OMat, first guess at the structure, which DFT may not use (12 atoms): 7 s on 4 vCPUs (Intel Xeon).", "r²SCAN single point, 7 runs (12 atoms): from 11 s (384 k-points, light settings) to 39 s (75 k-points, spin-polarised) on 4 vCPUs (AMD EPYC), summing to 2.5 min.", "r²SCAN single point, 14 runs (spin-polarised): from 19 s (12 atoms, 320 k-points, light settings) to 98 s (24 atoms, 160 k-points, light settings) on 16 vCPUs (AMD EPYC), summing to 10 min.", "r²SCAN relaxation, 5 runs: from 7 s (12 atoms, 320 k-points, 7 steps) to 82 s (24 atoms, 120 k-points, spin-polarised, 5 steps) on 16 vCPUs (AMD EPYC), summing to 2.8 min.", "r²SCAN single point with band energies (24 atoms, 280 k-points, bands at 150 k-points, spin-polarised): 1.8 min on 16 vCPUs (AMD EPYC).", "Together these used 4.2 vCPU-hours."]}}